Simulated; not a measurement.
{"formula": "EuCo2Ga8", "space_group": "Pbam", "property": "electric field gradients and quadrupole couplings", "method": {"name": "r²SCAN", "program": "dft", "known_error": "In our tests on 74 crystals, none a known magnet or with a U, 83 quadrupole couplings lay typically 10% from the measured ones, but small ones can be far off, and in four salts with nearly degenerate d orbitals Fe's Mössbauer splittings were mostly 1.6 to 3 times too large."}, "notes": ["The gradients are for atoms at rest. Vzz is the tensor's principal value of largest size. A coupling is the size of eQVzz/h, for the isotope's tabulated quadrupole moment Q (Stone, IAEA, INDC(NDS)-0833, 2021). A site's number counts its element's sites in the structure's order.", "Spin–orbit coupling is left out, which can move the gradients at and beside Eu. In our tests it moved some heavy elements' by next to nothing, and Bi's in Bi₂Se₃ by over half.", "We haven't compared a gradient at Eu with measurement, so the known error doesn't cover it.", "The gradients are those of the magnetic state, whose order, uneven filling of the orbitals or slight distortion can give a site a gradient or an asymmetry that the structure's symmetry forbids. Where it makes a site's atoms differ, the largest is given. An NQR line leaves out the hyperfine field of that order, which would split it.", "The remaining notes are on the crystal's structure and ground state.", "r²SCAN puts Eu's filled 4f levels too high, which narrows the gap of a compound of divalent Eu or closes it, and its volume can be 5% too small.", "r²SCAN can choose the wrong magnetic order in a metal."], "caution": "Some of these results are doubtful; see the notes after them.", "values": {"sites": {"Eu": {"Vzz_1e21_V_per_m2": -7.54, "asymmetry": 0.49, "isotope": "151Eu", "quadrupole_coupling_size_MHz": 165, "highest_NQR_line_MHz": 47.3}, "Co1": {"Vzz_1e21_V_per_m2": -0.75, "asymmetry": 0.26, "isotope": "59Co", "quadrupole_coupling_size_MHz": 7.67, "highest_NQR_line_MHz": 1.63}, "Co2": {"Vzz_1e21_V_per_m2": -2.18, "asymmetry": 0.49, "isotope": "59Co", "quadrupole_coupling_size_MHz": 22.2, "highest_NQR_line_MHz": 4.64}, "Ga1": {"Vzz_1e21_V_per_m2": -12.6, "asymmetry": 0.09, "Vzz_axis": "towards a neighbouring Co", "isotope": "69Ga", "quadrupole_coupling_size_MHz": 52.1, "highest_NQR_line_MHz": 26.1}, "Ga2": {"Vzz_1e21_V_per_m2": 12.2, "asymmetry": 0.66, "Vzz_axis": "at 88° to its shortest bond (to Co)", "isotope": "69Ga", "quadrupole_coupling_size_MHz": 50.3, "highest_NQR_line_MHz": 26.9}, "Ga3": {"Vzz_1e21_V_per_m2": -12.9, "asymmetry": 0.1, "Vzz_axis": "towards a neighbouring Co", "isotope": "69Ga", "quadrupole_coupling_size_MHz": 53.3, "highest_NQR_line_MHz": 26.7}, "Ga4": {"Vzz_1e21_V_per_m2": -12.5, "asymmetry": 0.5, "Vzz_axis": "towards a neighbouring Co", "isotope": "69Ga", "quadrupole_coupling_size_MHz": 51.6, "highest_NQR_line_MHz": 26.8}, "Ga5": {"Vzz_1e21_V_per_m2": 3.93, "asymmetry": 0.13, "Vzz_axis": "at 87° to its shortest bond (to Co)", "isotope": "69Ga", "quadrupole_coupling_size_MHz": 16.2, "highest_NQR_line_MHz": 8.14}, "Ga6": {"Vzz_1e21_V_per_m2": 3.47, "asymmetry": 0.15, "Vzz_axis": "at 86° to its shortest bond (to Co)", "isotope": "69Ga", "quadrupole_coupling_size_MHz": 14.3, "highest_NQR_line_MHz": 7.19}, "Ga7": {"Vzz_1e21_V_per_m2": 3.62, "asymmetry": 0.31, "Vzz_axis": "at 47° to its shortest bond (to Ga)", "isotope": "69Ga", "quadrupole_coupling_size_MHz": 15.0, "highest_NQR_line_MHz": 7.61}, "Ga8": {"Vzz_1e21_V_per_m2": 6.76, "asymmetry": 0.02, "Vzz_axis": "at 82° to its shortest bond (to Co)", "isotope": "69Ga", "quadrupole_coupling_size_MHz": 28.0, "highest_NQR_line_MHz": 14.0}, "Ga9": {"Vzz_1e21_V_per_m2": 7.38, "asymmetry": 0.06, "Vzz_axis": "at 83° to its shortest bond (to Co)", "isotope": "69Ga", "quadrupole_coupling_size_MHz": 30.5, "highest_NQR_line_MHz": 15.3}}}, "structure": {"cell": {"a": 12.292, "b": 14.257, "c": 3.994}, "sites": [["Eu", "4g", 0.1564, 0.1806, 0], ["Co", "4g", 0.0341, 0.5933, 0], ["Co", "4g", 0.1522, 0.9025, 0], ["Ga", "2a", 0, 0, 0], ["Ga", "2d", 0, 0.5, 0.5], ["Ga", "4g", 0.0988, 0.7451, 0], ["Ga", "4g", 0.161, 0.455, 0], ["Ga", "4h", 0.0247, 0.8668, 0.5], ["Ga", "4h", 0.0492, 0.3189, 0.5], ["Ga", "4h", 0.1636, 0.6198, 0.5], ["Ga", "4h", 0.1703, 0.0087, 0.5], ["Ga", "4h", 0.2388, 0.8251, 0.5]], "relaxed_in": "r²SCAN", "starting_structure": "a calculated one from the Materials Project"}, "ground_state": {"method": "r²SCAN", "program": "dft", "energy_above_hull_meV_per_atom": 0, "magnetic_order": "antiferromagnetic"}, "notes_on_the_results": {"notes": ["By Löwdin's projections, Ga1's p orbital along the axis of Vzz holds 0.83 electrons, and the two across it 0.63 each on average; Ga3's p orbital along the axis of Vzz holds 0.83 electrons, and the two across it 0.64 each on average; Ga4's p orbital along the axis of Vzz holds 0.82 electrons, and the two across it 0.58 each on average. These counts move charge from anions to cations, so they compare only between sites with like neighbours, and to about 0.03 electron. In our tests such counts followed large changes of a gradient, but not always those of about 10%.", "At Eu, Co1 and Co2, a coarser mesh of k-points may change the gradient by up to a quarter, or by 0.04 × 10²¹ V/m² where it is small."]}, "run_times": {"this_property": ["r²SCAN single point with electric field gradients, 2 runs (44 atoms, spin-polarised): 16 min (162 k-points) and 18 min (108 k-points) on 16 vCPUs (Intel Xeon).", "r²SCAN single point (44 atoms, 132 k-points, spin-polarised): 30 min on 16 vCPUs (Intel Xeon).", "Together these used 17 vCPU-hours."]}}